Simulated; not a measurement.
{"formula": "PaBr4F", "space_group": "I4/m", "property": "refractive index and optical absorption", "method": {"name": "r²SCAN+rVV10 by independent particles, moved to HSE06's gap, without excitons, local fields, phonons or spin–orbit coupling", "program": "dft", "known_error": "In our tests on 54 crystals with direct gaps over 1.2 eV, it missed the refractive index measured below the gap by 3% on average, while Abbe numbers were about a quarter too high, and absorption near the edge was often only half the measured."}, "notes": ["The onsets share the error of HSE06's gap. In our three tests on gaps that end in an empty f level, HSE06 without spin–orbit coupling lay 0 to 1.1 eV above the measured optical gap.", "Coordinates of k are in the reciprocal axes of the conventional cell.", "The remaining notes are on the crystal's structure and ground state.", "Few compounds of Pa have been made, so a missing competing phase is likelier than usual.", "Where empty 5f levels set the gap, that in r²SCAN+rVV10 can be far narrower than a hybrid functional's, and we haven't tested it against measurement.", "With spin–orbit coupling a gap in r²SCAN+rVV10 is usually too narrow, so it needn't be nearer the real one than the gap without."], "caution": "Some of these results are doubtful; see the notes after them.", "structure": {"cell": {"a": 9.303, "c": 4.502}, "sites": [["Pa", "2a", 0, 0, 0], ["Br", "8h", 0.0756, 0.2753, 0], ["F", "2b", 0, 0, 0.5]], "relaxed_in": "r²SCAN+rVV10", "starting_structure": "a calculated one from the Alexandria database"}, "values": {"refractive_index_at_long_wavelengths": 1.92, "electronic_permittivity": 3.68, "refractive_index_at_589_nm": 2.0, "refractive_index_at_589_nm_by_polarisation": {"across c": 2.13, "along c": 1.7}, "birefringence_at_long_wavelengths": 0.364, "birefringence_at_589_nm": 0.434, "abbe_number": 14, "onset_of_direct_absorption_at_1_per_μm_eV": 3.36, "onset_above_band_gap_eV": 0.17, "onset_of_direct_absorption_at_10_per_μm_eV": 3.55, "direct_absorption_at_589_nm_per_μm": 0, "efficiency_of_an_ideal_solar_cell_0.5_μm_thick_by_direct_absorption_percent": 1.7}, "ground_state": {"method": "r²SCAN+rVV10", "program": "dft", "energy_above_hull_meV_per_atom": 15, "magnetic_order": "none"}, "notes_on_the_results": {"notes": ["Every transition is moved up by 1.21 eV, which makes the least direct gap 3.26 eV, as in HSE06. The band gap in HSE06 is 3.19 eV, and without phonons nothing is absorbed between the two.", "The transition across r²SCAN+rVV10's least direct gap, at a point near k = (0.05, 0.64, 0), is forbidden or nearly so: its Kane energy 2|p|²/m is under 0.01 eV. No transition at that point up to 3.0 eV higher has a mean Kane energy of 1 eV.", "The polarisations' onsets lie close together: their spread, from where one reaches 1 per μm to where all do, is 0.01 eV.", "Up to 10 eV, the mean ε₂, smoothed by 0.1 eV, has peaks of 1.6 at 3.7 eV, 4.8 at 4.2 eV, 6.6 at 6.7 eV and 1.4 at 9.0 eV.", "Sunlight (AM1.5G) offers 1.1 mA/cm² above the band gap of 3.19 eV, of which a film 500 nm thick on a mirror, with no reflection at its front, absorbs 0.6 by direct transitions. With only the radiative loss of a perfect absorber with that gap, a film's efficiency would be 1.7%.", "Local fields would lower the index and the absorption most for light polarised perpendicular to its chains. If p, d or f levels of Pa form a band edge, spin–orbit coupling mixes them, which can brighten a weak or forbidden transition, though not one that parity forbids. r²SCAN+rVV10 misplaces the f levels of Pa, so the transitions from or to them are unreliable.", "Spin–orbit coupling, which is left out, narrows the least direct gap by 0.17 eV, and may move the onsets by as much."]}, "run_times": {"this_property": ["HSE06 single point with band energies (6 atoms, 45 k-points, bands at 5 k-points): 36 s on 16 vCPUs (Intel Xeon).", "r²SCAN+rVV10 single point with independent-particle optics (6 atoms, 81 k-points, 71 bands, k·p interpolation between the k-points): 18 s on 4 vCPUs (AMD EPYC).", "r²SCAN+rVV10 single point with independent-particle optics (6 atoms, 81 k-points, 1 k-point for the optics, 25 empty bands): 17 s on 4 vCPUs (Intel Xeon).", "Together these used 12 vCPU-minutes."]}}